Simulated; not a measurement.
{"formula": "GaAl7N8", "space_group": "Cm", "property": "a dopant's or impurity's charge states, levels and formation energy", "of": {"defect": "Ca on Ga's site"}, "series": ["Guests on Ga's site in GaAl7N8 (Cm)", "Ca on Ga's site in different crystals"], "results": {"r²SCAN": {"method": {"name": "r²SCAN supercell at one k-point, searched from several starting structures in PBEsol, corrected for its size, and set against HSE06's band edges, with the energies of the states that are stable or nearly so from a larger supercell of 128 atoms", "program": "VASP 6.6.1 for the supercells and the alignment of the band edges, and our DFT code for the host's permittivities, gap in HSE06 and competing phases, with our own scripts for the search, the relaxations and the size correction", "known_error": "As it's run here, 23 levels of single acceptors were 0.20 eV from measured ones on average, or 48% of their mean depth, and mostly too deep. It gave no value for 1 more, which may be the harder ones. The tests of the method as it's run here weren't blind: the calculation, and our rules for which values count, were refined after results on those cases had been seen, though nothing was fitted to them. With earlier builds and no larger supercell, a blind test missed our pass mark on 15 acceptors, whose depths were 0.20 eV from measured ones on average (75% of the mean depth), and mostly too large. Localised holes have come out as much as 0.8 eV too deep, which for Zn in Ga₂O₃ was 108% of the measured depth. Formation energies were checked only for 8 interstitial 3d metals in Si, and were 0.43 eV (16%) from measured ones on average, and mostly too low.", "formation_energies": "They are VASP's, all lowered by 0.08 eV, which is our DFT code's difference from it on single points at a charge of −1, each with its own elements. That is because VASP's PAW files here are lighter."}, "values": {"host_band_gap_in_HSE06_eV": 5.23, "stable_charges": [0, -1], "further_charges_may_be_stable": true, "transition_levels": [{"charges": "0/-1", "rests_on": "the carrier's orbital in the distorted cell without it, which avoids self-interaction", "above_valence_band_eV": 1.42, "below_conduction_band_eV": 3.81, "kind": "hole localised at the defect"}], "formation_energy_with_fermi_level_at_valence_band_top_eV": {"0": 3.56, "-1": 4.98}, "formation_energy_with_fermi_level_in_mid_gap_eV": 2.36, "growth_for_these_energies": {"favours_the_defect": "most", "chemical_potentials_from_elements_at_0_K_eV": {"Ca": -1.25, "Ga": -0.27}, "in_equilibrium_with": ["N₂ gas at 1000 K and 1 bar", "solid GaN from the Materials Project", "solid CaGaN from the Materials Project"]}, "unpaired_electrons": {"0": 1, "-1": 0}, "capture_of_a_carrier": {"charge_before": 0, "captures": "electron", "zero_phonon_line_eV": 3.81, "relaxation_energy_eV": 0.7, "mean_phonon_energy_meV": 74, "huang_rhys_factor": 9.5, "classical_barrier_to_nonradiative_capture_eV": 3.42, "emission_peak_if_radiative_eV": 3.1, "emission_width_at_300_K_eV": 0.57}}, "bader_charges": {"method": "Bader's partition of r²SCAN's density in our DFT code, on VASP's structures and spins, in units of e. They are usually much smaller than formal charges.", "by_the_cell's_charge": {"−1": {"guest": 1.41, "atom_that_it_replaces": 1.65, "nearest_neighbours": [{"element": "N", "count": 4, "mean_charge": -2.41, "in_the_perfect_crystal": -2.29}]}}}, "second_code": {"method": "Our DFT code repeated the stable states in r²SCAN as single points on VASP's structures and spins, with its own PAW files and its own energies of the elements. It then searched each for a lower electronic state, with the spin free and the atoms held. The structures, the band edges, any change in a larger supercell and any hydrogen-like estimate are taken from the first calculation, so those aren't checked. For a localised carrier only the closed shell at its structure was repeated, since its energy is taken from that.", "levels_above_valence_band": {"(0/−1)": {"VASP_eV": 1.42, "dft_eV": 1.4, "difference_as_percent_of_the_gap": -0.4}}, "formation_energy_from_the_elements_in_mid_gap": {"VASP_eV": 1.45, "dft_eV": 1.38, "difference_as_percent": -5.2}, "search_by_charge": {"−1": "It found no state more than 0.05 eV lower."}}}, "HSE06": {"method": {"name": "HSE06 supercell at one k-point, with the atoms relaxed from where r²SCAN left them after a search in PBEsol, and corrected for its size, with r²SCAN's changes of energy in a larger supercell of 128 atoms", "program": "Our DFT code, after the semilocal runs in VASP 6.6.1, with our own scripts for the search, the relaxations and the size correction", "known_error": "As it's run here, 22 levels of single acceptors were 0.12 eV from measured ones on average, or 29% of their mean depth. It gave no value for 2 more, which may be the harder ones. The tests of the method as it's run here weren't blind: the calculation, and our rules for which values count, were refined after results on those cases had been seen, though nothing was fitted to them. It usually binds a localised hole less deeply than the study in r²SCAN does."}, "values": {"host_band_gap_eV": 5.23, "stable_charges": [1, 0, -1], "further_charges_may_be_stable": true, "transition_levels": [{"charges": "+1/0", "above_valence_band_eV": 0.39, "below_conduction_band_eV": 4.84}, {"charges": "0/-1", "above_valence_band_eV": 1.02, "below_conduction_band_eV": 4.21}], "capture_of_a_carrier": {"charge_before": 0, "captures": "electron", "zero_phonon_line_eV": 4.21, "relaxation_energy_eV": 0.8, "mean_phonon_energy_meV": 74, "huang_rhys_factor": 10.9, "classical_barrier_to_nonradiative_capture_eV": 3.61, "emission_peak_if_radiative_eV": 3.4, "emission_width_at_300_K_eV": 0.61}}}, "DD-RSH-CAM": {"method": {"name": "DD-RSH-CAM supercell at one k-point, with the atoms relaxed from where r²SCAN left them after a search in PBEsol, and corrected for its size, with r²SCAN's changes of energy in a larger supercell of 128 atoms", "program": "Our DFT code, after the semilocal runs in VASP 6.6.1, with our own scripts for the search, the relaxations and the size correction", "known_error": "As it's run here, 20 levels of single acceptors were 0.53 eV from measured ones on average, or 122% of their mean depth, and mostly too deep. We count that as a miss. It gave no value for 4 more, which may be the harder ones. The tests of the method as it's run here weren't blind: the calculation, and our rules for which values count, were refined after results on those cases had been seen, though nothing was fitted to them. Localised holes have come out over 1 eV too deep, which for Li in MgO is over 150% of the measured depth."}, "values": {"host_band_gap_eV": 5.99, "stable_charges": [2, 1, 0, -1], "further_charges_may_be_stable": true, "transition_levels": [{"charges": "+2/+1", "above_valence_band_eV": 0.43, "below_conduction_band_eV": 5.55}, {"charges": "+1/0", "above_valence_band_eV": 1.04, "below_conduction_band_eV": 4.95}, {"charges": "0/-1", "above_valence_band_eV": 1.67, "below_conduction_band_eV": 4.32}], "capture_of_a_carrier": {"charge_before": 0, "captures": "electron", "zero_phonon_line_eV": 4.32, "relaxation_energy_eV": 0.85, "mean_phonon_energy_meV": 74, "huang_rhys_factor": 11.5, "classical_barrier_to_nonradiative_capture_eV": 3.54, "emission_peak_if_radiative_eV": 3.47, "emission_width_at_300_K_eV": 0.62}}}}, "agreement": "The functionals r²SCAN, HSE06 and DD-RSH-CAM agree that this defect can turn negative (an acceptor level), but not on whether it can also turn positive (a donor level): in r²SCAN it is stable at a charge of 0 and −1; in HSE06 at +1, 0 and −1; in DD-RSH-CAM at +2, +1, 0 and −1. A level counts here however deep it is, and needn't dope the crystal. In r²SCAN and HSE06 a state at a disputed charge isn't counted, so that difference may not be real. Further charges may be stable in each. Of the levels that can be compared, (+1/0) differs most: HSE06 and DD-RSH-CAM put it 7% and 17% of the way up their gaps, and differ by 10% of the gap. These results aren't independent: the hybrids start from r²SCAN's structures and spins, or from each other's, and try no other charge, and r²SCAN takes HSE06's band edges.", "formation_energy_from_the_elements_in_mid_gap": {"about": "The guest comes from its element at 0 K, and any atom that it replaces returns to its own, so no compound limits their chemical potentials. The Fermi level is in the middle of HSE06's gap, and each method has its own lowest charge there. The elements have r²SCAN's structures and magnetic orders in each method, but for weak moments and moves worth under 0.05 eV, and any change that r²SCAN found in a larger supercell is added in each. Unless it's noted otherwise, the r²SCAN and rev-vdW-DF2 values are VASP's, shifted by our DFT code's difference from it on single points in r²SCAN. The HSE06 value comes from the same code and supercells as its levels, with no dispersion forces. The rev-vdW-DF2 value comes from single points in VASP on r²SCAN's structures and spins, at each charge within 0.5 eV of the lowest in r²SCAN. HSE06's and rev-vdW-DF2's formation energies haven't been checked against measurements.", "r²SCAN": {"program": "VASP, shifted towards our DFT code", "charge": -1, "energy_eV": 1.38}, "HSE06": {"program": "our DFT code", "charge": -1, "energy_eV": 1.51, "by_charge_with_fermi_level_at_valence_band_top_eV": {"+1": 2.72, "0": 3.1, "−1": 4.13}}, "rev-vdW-DF2": {"program": "VASP, shifted towards our DFT code", "charge": -1, "energy_eV": 1.17}, "agreement": {"on_the_sign": "they agree", "spread_eV": 0.34, "spread_as_percent_of_the_mean_size": 25}}, "explaining_quantities": {"about": "These are for the first supercell, and the charges that came out stable, except those whose energy is only an estimate. Each functional relaxes from the last one's structure, and stops once it's predicted to gain under 8 meV more (16 in r²SCAN, after its first step), so distances may be a few hundredths of an Å off its own minimum, or still the last one's. One k-point can split bonds that should be equal, by as much as 6% for a soft centre in a narrow gap, and so a splitting of that size doesn't show a real distortion. A guest's move off its site may be false too. Orbitals are Kohn–Sham ones at the supercell's one k-point, which misses the band edges, and count from that functional's own valence-band top with no correction for the cell's charge, so they aren't transition levels. The nearest atoms needn't all be bonded.", "host_band_edges_on_r²SCAN's_structure_with_the_mean_potentials_aligned": {"r²SCAN": {"valence_band_top_eV": 0.0, "conduction_band_bottom_eV": 4.48}, "HSE06": {"valence_band_top_eV": -0.63, "conduction_band_bottom_eV": 4.59}}, "host_static_permittivity_in_r²SCAN_principal_values": [8.0, 8.0, 9.3], "r²SCAN": {"moments_and_shares": "within VASP's atomic spheres", "nearest_atoms_of_the_replaced_atom_Å": {"N": [1.94, 1.94, 1.94, 1.95]}, "by_charge": {"0": {"nearest_atoms_Å": {"N": [2.18, 2.19, 2.2, 2.24]}, "guest_off_its_site_Å": 0.14, "largest_move_of_a_host_atom_Å": 0.38, "percent_of_the_trapped_carrier_on_the_guest": 11}, "-1": {"nearest_atoms_Å": {"N": [2.2, 2.2, 2.21, 2.25]}, "guest_off_its_site_Å": 0.04, "largest_move_of_a_host_atom_Å": 0.29, "the_cell's_moment_μB": 0, "highest_filled_orbital": {"eV": 0.37, "percent_on_the_guest": 9}, "lowest_empty_orbital": {"eV": 5.56, "percent_on_the_guest": 1}}}}, "HSE06": {"moments_and_shares": "Hirshfeld's and Voronoi's, in our DFT code", "nearest_atoms_of_the_replaced_atom_Å": {"N": [1.93, 1.93, 1.94, 1.95]}, "by_charge": {"+1": {"nearest_atoms_Å": {"N": [2.16, 2.22, 2.22, 2.23]}, "guest_off_its_site_Å": 0.15, "largest_move_of_a_host_atom_Å": 0.36, "the_cell's_moment_μB": 2, "moment_on_the_guest_μB": 0.14, "highest_filled_orbital": {"eV": -0.03, "percent_on_the_guest": 6}, "lowest_empty_orbital": {"eV": 1.2, "percent_on_the_guest": 8}}, "0": {"nearest_atoms_Å": {"N": [2.17, 2.18, 2.23, 2.23]}, "guest_off_its_site_Å": 0.13, "largest_move_of_a_host_atom_Å": 0.41, "the_cell's_moment_μB": 1, "moment_on_the_guest_μB": 0.07, "highest_filled_orbital": {"eV": 0.13, "percent_on_the_guest": 6}, "lowest_empty_orbital": {"eV": 1.56, "percent_on_the_guest": 7}}, "-1": {"nearest_atoms_Å": {"N": [2.17, 2.17, 2.18, 2.23]}, "guest_off_its_site_Å": 0.05, "largest_move_of_a_host_atom_Å": 0.26, "the_cell's_moment_μB": 0, "highest_filled_orbital": {"eV": 0.27, "percent_on_the_guest": 6}, "lowest_empty_orbital": {"eV": 6.32, "percent_on_the_guest": 1}}}}, "DD-RSH-CAM": {"moments_and_shares": "Hirshfeld's and Voronoi's, in our DFT code", "nearest_atoms_of_the_replaced_atom_Å": {"N": [1.93, 1.93, 1.94, 1.95]}, "by_charge": {"+2": {"nearest_atoms_Å": {"N": [2.14, 2.21, 2.21, 2.31]}, "guest_off_its_site_Å": 0.13, "largest_move_of_a_host_atom_Å": 0.35, "the_cell's_moment_μB": 3, "moment_on_the_guest_μB": 0.21, "highest_filled_orbital": {"eV": -0.26, "percent_on_the_guest": 4}, "lowest_empty_orbital": {"eV": 2.24, "percent_on_the_guest": 9}}, "+1": {"nearest_atoms_Å": {"N": [2.17, 2.22, 2.22, 2.23]}, "guest_off_its_site_Å": 0.14, "largest_move_of_a_host_atom_Å": 0.36, "the_cell's_moment_μB": 2, "moment_on_the_guest_μB": 0.14, "highest_filled_orbital": {"eV": -0.05, "percent_on_the_guest": 5}, "lowest_empty_orbital": {"eV": 2.47, "percent_on_the_guest": 9}}, "0": {"nearest_atoms_Å": {"N": [2.17, 2.18, 2.21, 2.23]}, "guest_off_its_site_Å": 0.12, "largest_move_of_a_host_atom_Å": 0.39, "the_cell's_moment_μB": 1, "moment_on_the_guest_μB": 0.07, "highest_filled_orbital": {"eV": 0.11, "percent_on_the_guest": 5}, "lowest_empty_orbital": {"eV": 2.84, "percent_on_the_guest": 8}}, "-1": {"nearest_atoms_Å": {"N": [2.18, 2.18, 2.19, 2.24]}, "guest_off_its_site_Å": 0.04, "largest_move_of_a_host_atom_Å": 0.27, "the_cell's_moment_μB": 0, "highest_filled_orbital": {"eV": 0.25, "percent_on_the_guest": 6}, "lowest_empty_orbital": {"eV": 7.14, "percent_on_the_guest": 1}}}}}, "structure": {"host": {"relaxed_in": "r²SCAN", "relaxed_by": "our DFT code", "cell": {"a": 10.019, "b": 6.231, "c": 7.364, "beta": 132.87}, "sites": [["Ga", "2a", 0, 0, 0], ["Al", "2a", 0.0854, 0, 0.6667], ["Al", "2a", 0.5012, 0, 0.0005], ["Al", "2a", 0.5827, 0, 0.666], ["Al", "4b", 0.2511, 0.2502, 0.5008], ["Al", "4b", 0.3348, 0.2494, 0.1681], ["N", "2a", 0.3109, 0, 0.0007], ["N", "2a", 0.3929, 0, 0.6667], ["N", "2a", 0.8052, 0, 1], ["N", "2a", 0.8928, 0, 0.6602], ["N", "4b", 0.0613, 0.2506, 0.5008], ["N", "4b", 0.1471, 0.2548, 0.1709]], "starting_structure": "an ordered model of a disordered alloy, made by putting other elements into a structure from the Materials Project or the Crystallography Open Database and relaxing it with the learned potential PET-OMat"}, "defect_in_r²SCAN": {"supercell_vectors_Å": [[-5.009, -6.231, -5.396], [5.009, -6.231, 5.396], [-5.01, -6.231, 5.398]], "the_16_nearest_atoms_from_the_guest_by_charge_Å": {"0": [["N", 0.59, -1.85, 0.98], ["N", 0.6, -0.08, -2.1], ["N", 0.64, 1.82, 1.06], ["N", -2.24, -0.07, -0.04], ["N", 2.95, -0.08, -0.04], ["Al", 2.42, -1.68, 0.89], ["Al", 2.54, 1.52, 0.89], ["Al", 2.44, -0.08, -1.9], ["Al", -0.12, 3.13, -0.07], ["Al", -0.12, 1.51, 2.76], ["Al", -0.09, 1.46, -2.8], ["Al", -2.66, 1.47, 0.86], ["Al", -0.09, -1.69, 2.68], ["Al", -2.63, -1.64, 0.86], ["Al", -2.64, -0.08, -1.85], ["Al", -0.08, -3.22, -0.02]], "-1": [["N", 0.66, 1.81, 1.07], ["N", 0.66, -1.81, 1.07], ["N", 0.68, 0.0, -2.1], ["N", -2.25, 0.0, 0.01], ["N", 3.02, 0.0, 0.02], ["Al", 2.48, 1.59, 0.95], ["Al", 2.48, -1.59, 0.95], ["Al", 2.5, 0.0, -1.84], ["Al", -0.02, 3.15, 0.04], ["Al", -0.02, -3.15, 0.04], ["Al", -0.02, -1.55, -2.74], ["Al", -0.02, 1.56, -2.74], ["Al", -2.6, 0.0, -1.8], ["Al", -2.59, -1.56, 0.92], ["Al", -2.59, 1.56, 0.92], ["Al", -0.03, 1.61, 2.74]]}}}, "notes": {"on all the methods": ["Charges from +3 to −1 were calculated, in a supercell of 64 atoms whose images lie 9.6 Å apart. There, at one mean-value k-point, away from Γ, VASP relaxed 34 defect structures with PBEsol, and then, with r²SCAN, the best at each charge that the defect held. A relaxation stops, often at its first step in the second functional, once it is predicted to gain under 4 meV more in the first or 8 meV in the second (16 after its first step), and that gain is counted. One that runs out of steps may have up to 50 meV left. The size correction (after Kumagai and Oba) uses a static permittivity of 8.0 to 9.3 by axis. Of the structures in PBEsol, 4 began from random distortions, at a charge of −1. Where PBEsol left other forms near the best there, the lowest few were relaxed in r²SCAN too. Last, one in PBEsol began from the best structure of a nearby charge. That stage found no clearly lower state that is counted.", "Only the nearest neighbours are listed, so longer bonds may be left out.", "Every value leaves out spin–orbit coupling, which in r²SCAN hardly changes the host's gap.", "The host was relaxed with its symmetry kept. On a coarser k-mesh that both codes took, VASP's gap with the supercell's PAW files differs from our DFT code's in HSE06 by −0.008 eV (−0.2%), and in DD-RSH-CAM by −0.045 eV (−0.7%). The conduction-band bottom is set by our DFT code's gap, so depths below it from VASP's cells would change by as much against VASP's own.", "DD-RSH-CAM's share of exact exchange comes from the electronic permittivity in r²SCAN, and wasn't made self-consistent. Fitted to the screening in the random-phase approximation on r²SCAN's bands, its inverse range is 1.44 Å⁻¹.", "The search can still miss a lower structure. In 91 settled defects of a random sample, twelve further random starting structures at each charge that they held lowered the least energy at some Fermi level by over 0.1 eV in 11, in r²SCAN's first supercell. The median of those falls was 0.4 eV (17% of the gap), and the largest 1.9 eV. Counting unstable charges too, 27 of 424 states fell by over 0.1 eV. This record's values include no such further random structures.", "To scale any error here, 0.1 eV is 1.9% of this crystal's gap in HSE06. The tests and other runs of ours that the methods' notes cite mostly used earlier builds of the programs."], "on r²SCAN": ["Aligned by the mean electrostatic potential, HSE06's valence-band top lies 0.63 eV below r²SCAN's, and its conduction-band bottom 0.11 eV above r²SCAN's, whose gap is 4.48 eV with the supercell's settings. Unless it is said below, a deep level stays put while those edges move, so its depth changes by that edge's shift.", "With r²SCAN, VASP also relaxed the states that are stable or nearly so in a larger supercell, of 128 atoms whose images lie 11.8 Å apart, and corrected them likewise. That changed their energies by +0.06 eV at 0 with the hole trapped and +0.08 eV at −1. The results include those changes, while the structures and the relaxation that follows a capture are the first cell's. Any other charge takes the change of the nearest one that was repeated without a trapped carrier. Counting from the valence-band top, the first cell alone gave (0/−1) at 1.40 eV.", "At the level (0/−1) the hole is localised on a single N (one with 3 Al and 1 Ca neighbours). Its energy is taken from the orbital that it empties, in the distorted cell with that orbital filled, since r²SCAN would spread it out, and moves with the valence-band top from r²SCAN to HSE06. It isn't known whether the defect can turn positive, since no starting structure put a second hole into the first one's distortion.", "At a charge of −1, it has 4 N at 2.20 to 2.25 Å, where Ga had 4 N at 1.94 Å. At a charge of 0 the defect has the localised hole. 62% of its orbital is on one N, with 11% on one Ca nearby. The N's 3 bonds to Al, of 1.83 Å, lengthen by 0.08 Å, and its bond to Ca, of 2.20 Å, hardly changes.", "These energies put the crystal 2 meV per atom above its competing phases of other formulas, which is within the functional's error, so it is taken as level with them, which narrows the chemical potentials' range or fixes them.", "At a charge of 0 the defect can capture an electron from the conduction-band bottom, which frees 3.81 eV. The atoms then move, by 1.3 amu^½ Å in mass-weighted distance, and give 0.70 eV to phonons, so the emission peaks at 3.10 eV. Of that relaxation, 0.25 eV is the correction for the cell's size, mostly for the ions' polarisation beyond it. The motion and its forces are only those within the cell. By the forces that set off that motion, the phonons' mean energy is 74 meV, and so the Huang–Rhys factor is 9.5. That makes the band 0.54 eV wide at half its height in the cold, and 0.57 eV at 300 K. The two states' parabolas cross 3.4 eV up, which is the classical barrier to capture without light. Any error in HSE06's gap passes into these energies. Stiff modes rule the phonons' mean energy, so the Huang–Rhys factor is a lower bound. In our tests of an earlier version of this method in GaN, emission peaks were 0.15 to 0.9 eV too low, or 4 to 26% of its gap.", "These further numbers aren't settled. A state at a charge of +1 isn't counted, since this method can't put a further, loosely held hole on the same footing as the trapped first one. If it is counted, then by r²SCAN's own states, at +3, +2, +1, 0 and −1, without the trapped one, (+1/0) lies 0.02 eV above the valence-band top. A carrier in a wide orbital is counted from its band edge there, and moves with it from r²SCAN to HSE06. The energy of so spread a hole depends on the cell. At its one k-point, the perfect crystal's highest filled level lies 0.11 eV below the valence-band top.", "N₂ is taken as no richer than at 1000 K and 1 bar, and all else is at 0 K. With the Fermi level less than 0.25 eV below the conduction-band bottom its energy is below zero, so it would form until it had pushed the Fermi level back.", "The supercell's shape and volume were held, and the strain around this Ca reaches its images, so the formation energies may be too high or too low.", "HSE06 often makes so wide a gap too narrow, by a few tenths of an eV or, in the widest, by over 2 eV, so levels may lie further from one edge or both than is given, and one just inside the true gap may be missed. The edges' error also passes into the formation energies of charged states, and of those with a shallow or localised carrier.", "The chemical potentials rest on energies at 0 K in r²SCAN, by our DFT code, of the elements, the host and any competing phases, each relaxed within its symmetry and searched for lower magnetic states in small cells. Those phases were picked from lists of known and predicted crystals by earlier calculations and learned potentials' estimates, so one may have been missed. Unmeasured cells that seem to be only the host with a little of the guest weren't counted."], "on HSE06": ["Our DFT code then relaxed the perfect cell and six of the defect's structures in HSE06, on the same lattice. The perfect cell's atoms moved by up to 0.01 Å, which gained 0.01 eV, and the defect's structures were given the same moves beforehand. The valence-band top and the gap of 5.23 eV are HSE06's by our DFT code for the crystal's own cell, whose atoms were relaxed likewise, but on a k-mesh and with its symmetry kept. That hardly changed the gap.", "At each structure's end our DFT code searched for a lower electronic state, with the net spin free. The atoms were held in that search, so it can miss a state that is lower only once they have moved. For the states that count it found none more than 0.03 eV lower.", "With r²SCAN, VASP also relaxed the states that are stable or nearly so in a larger supercell, of 128 atoms whose images lie 11.8 Å apart, and corrected them likewise. That changed their energies by +0.06 eV at 0 and +0.08 eV at −1. HSE06 wasn't run in that cell, and its energies at those charges are given the same changes. Any other charge takes the change of the nearest one that was repeated without a trapped carrier. Where its own hole is spread and not trapped, that state takes the change of the one without it.", "As the Fermi level rises through the gap, the defect's charge goes from +1 to 0, then −1. (+1/0) lies 0.39 eV above the valence-band top and 4.84 eV below the conduction-band bottom. (0/−1) lies 1.02 eV above the valence-band top and 4.21 eV below the conduction-band bottom.", "Counting from the valence-band top, the study from r²SCAN's energies, in the same gap, has (0/−1) at 1.42 eV. That study's energy at a charge of 0 isn't plain r²SCAN's, whose self-interaction tends to spread a carrier. The trapped hole's energy is taken from its orbital, as calculated in the same structure without that carrier.", "At a charge of −1, it has 4 N at 2.17 to 2.23 Å, where Ga had 4 N at 1.93 Å. At a charge of 0, with one unpaired electron and 64% of the atoms' spin on one N, it has 4 N at 2.17 to 2.23 Å, where Ga had 4 N at 1.93 Å. At a charge of +1, with two unpaired electrons and 64% of the atoms' spin on two N, it has 4 N at 2.16 to 2.23 Å, where Ga had 4 N at 1.93 Å.", "The defect's own relaxation in HSE06 gained 0.05 eV at +3, 0.11 eV at +1, 0.01 eV at 0 and 0.01 eV at −1. With self-interaction taken out, the study in r²SCAN traps a hole 1.42 eV from the valence-band top, at a charge of 0. Methods can differ by half an eV or more on such a carrier, even on one structure.", "At a charge of 0 the defect can capture an electron from the conduction-band bottom, which frees 4.21 eV. The atoms then move, by 1.4 amu^½ Å in mass-weighted distance, and give 0.80 eV to phonons, so the emission peaks at 3.40 eV. Of that relaxation, 0.22 eV is the correction for the cell's size, mostly for the ions' polarisation beyond it. The motion and its forces are only those within the cell. By the forces that set off that motion, the phonons' mean energy is 74 meV, and so the Huang–Rhys factor is 11. That makes the band 0.57 eV wide at half its height in the cold, and 0.61 eV at 300 K. The two states' parabolas cross 3.6 eV up, which is the classical barrier to capture without light. Any error in HSE06's gap passes into these energies. Stiff modes rule the phonons' mean energy, so the Huang–Rhys factor is a lower bound. This hybrid's light, as it's calculated here, wasn't checked against measurement.", "These further numbers aren't settled. A state at a charge of +2 isn't counted, since a carrier is held only weakly or loosely, and a distortion that wasn't calculated might trap it. If it is counted, then by HSE06's own states, at +3, +2, +1, 0 and −1, the uncounted state at a charge of +2 misses being stable by 0.26 eV.", "No starting structure put a second hole into the first one's distortion, so a state with two may lie lower than any here, which would deepen its level or add one.", "HSE06 often makes so wide a gap too narrow, by a few tenths of an eV or, in the widest, by over 2 eV, so levels may lie further from one edge or both than is given, and one just inside the true gap may be missed.", "The search can miss holes that are trapped on separate anions, and the hybrid was given a further start for them only where its notes say so, on one choice of atoms. So a state with several holes may lie lower than any here, by some tenths of an eV or more, which would move or add levels on the valence band's side."], "on DD-RSH-CAM": ["Our DFT code then relaxed the perfect cell and six of the defect's structures in DD-RSH-CAM, on the same lattice. The perfect cell's atoms moved by up to 0.01 Å, which gained 0.00 eV, and the defect's structures were given the same moves beforehand. The valence-band top and the gap of 5.99 eV are DD-RSH-CAM's by our DFT code for the crystal's own cell, whose atoms were relaxed likewise, but on a k-mesh and with its symmetry kept. That hardly changed the gap. DD-RSH-CAM's share of exact exchange falls from 100% at short range to 23% at long range, which is the inverse of the crystal's electronic permittivity, and is half way between at 0.3 Å.", "At each structure's end our DFT code searched for a lower electronic state, with the net spin free. The atoms were held in that search, so it can miss a state that is lower only once they have moved. For the states that count it found none more than 0.03 eV lower.", "With r²SCAN, VASP also relaxed the states that are stable or nearly so in a larger supercell, of 128 atoms whose images lie 11.8 Å apart, and corrected them likewise. That changed their energies by +0.06 eV at 0 and +0.08 eV at −1. DD-RSH-CAM wasn't run in that cell, and its energies at those charges are given the same changes. Any other charge takes the change of the nearest one that was repeated without a trapped carrier. Where its own hole is spread and not trapped, that state takes the change of the one without it.", "As the Fermi level rises through the gap, the defect's charge goes from +2 to +1, then 0, then −1. (+2/+1) lies 0.43 eV above the valence-band top and 5.55 eV below the conduction-band bottom. (+1/0) lies 1.04 eV above the valence-band top and 4.95 eV below the conduction-band bottom. (0/−1) lies 1.67 eV above the valence-band top and 4.32 eV below the conduction-band bottom.", "Counting from the valence-band top, the study from r²SCAN's energies, in HSE06's gap of 5.2 eV, has (0/−1) at 1.42 eV. That puts (0/−1) 3.81 eV below HSE06's conduction-band bottom. That study's energy at a charge of 0 isn't plain r²SCAN's, whose self-interaction tends to spread a carrier. The trapped hole's energy is taken from its orbital, as calculated in the same structure without that carrier.", "At a charge of −1, it has 4 N at 2.18 to 2.24 Å, where Ga had 4 N at 1.94 Å. At a charge of 0, with one unpaired electron and 69% of the atoms' spin on one N, it has 4 N at 2.17 to 2.23 Å, where Ga had 4 N at 1.94 Å. At a charge of +1, with two unpaired electrons and 69% of the atoms' spin on two N, it has 4 N at 2.17 to 2.23 Å, where Ga had 4 N at 1.94 Å. At a charge of +2, with three unpaired electrons and 68% of the atoms' spin on three N, it has 4 N at 2.14 to 2.31 Å, where Ga had 4 N at 1.94 Å.", "The defect's own relaxation in DD-RSH-CAM gained 0.11 eV at +3, 0.32 eV at +2, 0.16 eV at +1, 0.02 eV at 0 and 0.01 eV at −1. With self-interaction taken out, the study in r²SCAN traps a hole 1.42 eV from the valence-band top, at a charge of 0. Methods can differ by half an eV or more on such a carrier, even on one structure.", "At a charge of 0 the defect can capture an electron from the conduction-band bottom, which frees 4.32 eV. The atoms then move, by 1.4 amu^½ Å in mass-weighted distance, and give 0.85 eV to phonons, so the emission peaks at 3.47 eV. Of that relaxation, 0.24 eV is the correction for the cell's size, mostly for the ions' polarisation beyond it. The motion and its forces are only those within the cell. By the forces that set off that motion, the phonons' mean energy is 74 meV, and so the Huang–Rhys factor is 12. That makes the band 0.59 eV wide at half its height in the cold, and 0.62 eV at 300 K. The two states' parabolas cross 3.5 eV up, which is the classical barrier to capture without light. Any error in DD-RSH-CAM's gap passes into these energies. Stiff modes rule the phonons' mean energy, so the Huang–Rhys factor is a lower bound. This hybrid's light, as it's calculated here, wasn't checked against measurement.", "No starting structure put a second hole into the first one's distortion, so a state with two may lie lower than any here, which would deepen its level or add one.", "The search can miss holes that are trapped on separate anions, and the hybrid was given a further start for them only where its notes say so, on one choice of atoms. So a state with several holes may lie lower than any here, by some tenths of an eV or more, which would move or add levels on the valence band's side."]}, "run_times": ["HSE06 single point, with a search for lower states, in our DFT code, 2 runs (64 atoms): 76 to 99 s each on 8 vCPUs (AMD EPYC, Intel Xeon).", "HSE06 relaxation, with a search for lower states, in our DFT code, 7 runs (64 atoms): 53 to 1,323 s each on 8 vCPUs (AMD EPYC, Intel Xeon).", "HSE06 band edges of the host in our DFT code (16 atoms): 16 s on 16 vCPUs (AMD EPYC).", "HSE06 relaxation of the host's own cell in our DFT code (16 atoms): 155 s on 8 vCPUs (Intel Xeon).", "HSE06 band edges of the host in our DFT code (16 atoms): 84 s on 8 vCPUs (Intel Xeon).", "DD-RSH-CAM single point, with a search for lower states, in our DFT code, 2 runs (64 atoms): 124 to 246 s each on 8 vCPUs (AMD EPYC, Intel Xeon).", "DD-RSH-CAM relaxation, with a search for lower states, in our DFT code, 7 runs (64 atoms): 70 to 910 s each on 8 vCPUs (AMD EPYC, Intel Xeon).", "DD-RSH-CAM band edges of the host in our DFT code (16 atoms): 28 s on 16 vCPUs (AMD EPYC).", "DD-RSH-CAM relaxation of the host's own cell in our DFT code (16 atoms): 94 s on 8 vCPUs (AMD EPYC).", "DD-RSH-CAM band edges of the host in our DFT code (16 atoms): 79 s on 8 vCPUs (AMD EPYC).", "HSE06 single point of a reference in our DFT code, 2 runs (1 to 4 atoms): 14 to 38 s each on 8 vCPUs (AMD EPYC).", "r²SCAN single point, with a search for lower states, in our DFT code, 3 runs (64 atoms): 20 to 73 s each on 8 vCPUs (AMD EPYC, Intel Xeon).", "r²SCAN single point of a reference in our DFT code, 2 runs (1 to 4 atoms): 3 to 4 s each on 8 vCPUs (AMD EPYC)."]}